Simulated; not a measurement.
{"material": "amorphous Ga₁₇Te₇₇Se₆", "nominal_atomic_percent": {"Ga": 17.0, "Se": 6.0, "Te": 77.0}, "how_its_cells_were_made": "A learned potential (a NEP) cooled 6 melts of about 100 atoms (starting temperature 1200 K) at 0.7 K/ps, under 0.3 GPa, and another, PET-MAD, annealed them. VASP, in r²SCAN+rVV10 without spin, then relaxed each glass's atoms and volume at 0 K. The melts were cooled under a load, which was chosen to bring six trial glasses near their measured densities. So fast a quench leaves more disorder than a real glass has, and the composition may really crystallise or unmix.", "cells": 6, "density": {"method": "The volume that VASP's r²SCAN+rVV10 gave after the learned potential's quench.", "known_error": "It was about 4% under the measured density in 32 chalcogenide glasses and films.", "g_per_cm3": 5.49}, "thermal_conductivity": {"method": "Calculated by the harmonic theory of Allen and Feldman, in r²SCAN+rVV10 without spin, by our plane-wave PAW DFT code. That relaxed each cell's atoms again at its volume, to 0.003 eV/Å, and found its force constants by perturbation theory, at 420 eV and Γ. They were interpolated to 4×4×4 wavevectors, with the long-ranged forces of the Born charges. Those forces are left out in cells 1, 2, 3, 4 and 5, and the levels there are smeared by 0.05 eV. A mode's diffusivity sums its couplings to the others by the heat flux, and we gave that sum's delta function a Gaussian's standard deviation of 0.27 to 0.3 meV, which is four spacings of the lower half of the modes. The modes have Bose–Einstein statistics, and the structure is frozen at every temperature. Anharmonicity, the long free paths of sound waves, any electrons' heat and a film's interfaces are left out.", "known_error": "It usually reads low, and it failed its check on changes. For about 35 chalcogenide glasses and films at room temperature, it gave a median of about 0.75 of the measured value, and 0.6 to 1.15 for eight in ten. Most bulk selenides read about 0.7, as did Ge₂Sb₂Te₅, the best-measured film, while one laboratory's films and two Te-rich glasses mostly read high. It followed the changes among bulk Ge–Ga–Se glasses, but among like tellurides it did worse than assuming none. Other temperatures are unchecked, and many such glasses soften or crystallise below 600 K.", "numerical_tests": "In tests on about ten chalcogenide cells, another k-point moved the value at 300 K by up to 4%, and the recommended 500 eV by about 1% at most. Leaving out the Born charges' forces lowered it by 2 to 6%. VASP's force constants, with our own sum, gave 7% more in one cell. Twice the atoms moved GeSe₂'s by −1 ± 3%.", "cautions": ["Some of these results are doubtful; see the notes after them."], "at_300_k_w_per_m_k": 0.131, "its_standard_error_over_the_cells": 0.003, "by_cell_at_300_k_w_per_m_k": {"1": 0.139, "2": 0.14, "3": 0.123, "4": 0.128, "5": 0.125, "6": 0.131}, "thermal_diffusivity_at_300_k_mm2_per_s": 0.113, "by_temperature_w_per_m_k": {"100 K": 0.124, "150 K": 0.128, "200 K": 0.13, "250 K": 0.13, "300 K": 0.131, "400 K": 0.131, "500 K": 0.131, "600 K": 0.132}, "notes_on_the_results": {"cautions": ["In cell 1, some interpolated modes away from Γ are imaginary, and are left out.", "In cell 1, halving or doubling the Gaussian changes the value at 300 K by 22%.", "In cell 1, halving or doubling the Gaussian changes the value at 100 K by 24%.", "Cell 5: Its response to a field was very uneven, or off by over 10% by the program's estimate, so it was run again without the field."]}}, "minimum_thermal_conductivity": {"method": "Cahill and Pohl's formula, for comparison, with the speeds of sound from Voigt's averages of VASP's r²SCAN+rVV10 elastic constants. For those a learned potential proposed how the ions follow a strain.", "known_error": "It reads high. For about 35 chalcogenides, the value at 300 K was a median 1.3 times the measured one, and 1.1 to 2.1 for eight in ten. Such cells' Young's moduli average about 14% under the measured ones, so the speeds are probably a little low.", "longitudinal_and_transverse_speeds_km_per_s": [2.26, 1.25], "at_300_k_w_per_m_k": 0.25, "at_high_temperature_w_per_m_k": 0.25}, "thermodynamics": {"method": "Our harmonic sums over the same r²SCAN+rVV10 modes of our DFT code, at constant volume.", "known_error": "They weren't checked against measurements. They leave out anharmonicity, expansion, the glass transition and the configurational entropy.", "heat_capacity_j_per_g_k": {"100 K": 0.175, "150 K": 0.196, "200 K": 0.204, "250 K": 0.209, "300 K": 0.211, "400 K": 0.214, "500 K": 0.215, "600 K": 0.216}, "vibrational_entropy_at_300_k_j_per_k_and_mole_of_atoms": 48.1, "zero_point_energy_mev_per_atom": 19.3}, "vibrations": {"method": "Our sums over the same harmonic r²SCAN+rVV10 modes and Allen–Feldman diffusivities of our DFT code, with the cells pooled. A participation ratio is 1 where all atoms share a mode's energy equally.", "known_error": "They weren't checked against measurements. In four cells of various glasses, VASP's wavenumbers agreed within about 5 cm⁻¹ (root mean square). So small a cell describes the lowest band poorly, and overstates a localised mode's participation ratio.", "columns": ["per cent of the modes", "their mean diffusivity in mm²/s", "per cent of the conductivity at 300 K", "their mean participation ratio at Γ", "per cent of the infrared intensity at Γ, by the Born charges of cell 6"], "by_wavenumber_per_cm": {"0 to 20": [3.3, 0.519, 15.4, 0.37, 1.7], "20 to 40": [12.0, 0.256, 28.1, 0.45, 5.7], "40 to 60": [15.5, 0.176, 24.7, 0.46, 7.9], "60 to 80": [15.6, 0.126, 17.7, 0.45, 11.8], "80 to 100": [10.7, 0.078, 7.5, 0.33, 11.7], "100 to 120": [5.1, 0.03, 1.4, 0.13, 12.0], "120 to 140": [8.0, 0.029, 2.1, 0.17, 8.6], "140 to 160": [7.8, 0.022, 1.5, 0.14, 6.5], "160 to 180": [7.5, 0.014, 0.9, 0.09, 6.2], "180 to 200": [4.6, 0.008, 0.3, 0.06, 5.0], "200 to 220": [4.3, 0.007, 0.3, 0.06, 8.5], "220 to 240": [3.2, 0.006, 0.1, 0.05, 5.9], "240 to 260": [1.3, 0.002, 0.0, 0.04, 5.7], "260 to 280": [0.9, 0.002, 0.0, 0.03, 2.8], "280 to 300": [0.1, 0.0, 0.0, 0.03, 0.0]}}, "run_times": ["r²SCAN+rVV10 relaxation, perturbation theory and Allen–Feldman sums in our DFT code, 5 runs (97 to 103 atoms): 3,422 to 5,445 s each on 16 vCPUs (AMD EPYC).", "r²SCAN+rVV10 relaxation, perturbation theory with a field and Allen–Feldman sums in our DFT code, 2 runs (97 to 103 atoms): 4,685 to 5,207 s each on 16 vCPUs (AMD EPYC)."]}